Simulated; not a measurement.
{"formula": "Sr5N2Se2", "space_group": "C2/m", "property": "phonon spectrum", "method": {"name": "harmonic phonons by finite displacements in r²SCAN+rVV10", "program": "The DFT code for the forces and phonopy 4.13 for the interpolation, with our own scripts for the force constants and sums", "known_error": "In our tests of r²SCAN on insulators without moments, the highest optical frequency at Γ, without any longitudinal shift, was typically 1.3% from the measured one (91 crystals) and the entropy at 298 K 1.2% (62), with nine in ten within about 6 and 4%, but one soft polar mode was 30% too low."}, "notes": ["The force constants are from frozen waves at 6 distinct wavevectors, on a superlattice that is at least 10 Å across.", "The LO–TO splitting is from Born charges and ε∞ found by perturbation theory with r²SCAN.", "The optical frequencies at Γ are without the shift of the longitudinal modes.", "The sums over the modes are given whether or not the crystal survives to each temperature, and leave out anharmonicity and thermal expansion.", "An instability between the calculated wavevectors could be missed, as could a weak one to a uniform strain.", "The Debye temperature is that of a Debye spectrum with the same mean frequency, and can lie far from the usual one, which rests on the sound waves.", "The dispersion's lines are in the reciprocal axes of the conventional cell, and run from Γ up to the wave that doubles the primitive cell. A point with * is interpolated, which is least sure for the lowest branches, and can make a real mode imaginary. At ζ = 0 the longitudinal modes have their shift for that direction.", "Wavevectors q are in the reciprocal axes of the conventional cell."], "caution": "The crystal's structure or ground state is in some doubt; see the notes after the results.", "values": {"has_imaginary_modes": false, "highest_frequency_cm-1": 431, "optical_frequencies_at_gamma_cm-1": [60, 81, 86, 99, 102, 108, 119, 124, 124, 129, 135, 148, 150, 152, 160, 162, 180, 190, 240, 287, 289, 292, 340, 375], "highest_longitudinal_frequency_at_gamma_cm-1": 424, "frequencies_at_zone_boundary_cm-1": {"q = (1, 0, 1/2)": [36, 58, 61, 68, 72, 85, 86, 86, 114, 116, 119, 129, 131, 145, 145, 146, 160, 165, 166, 167, 184, 255, 281, 294, 312, 389, 391], "q = (1/2, 1/2, 1/2)": [43, 51, 71, 74, 86, 90, 97, 105, 108, 111, 122, 123, 138, 141, 152, 152, 155, 162, 178, 179, 191, 247, 248, 350, 359, 388, 390], "q = (1/2, 1/2, 0)": [46, 65, 81, 83, 85, 88, 93, 95, 104, 117, 119, 129, 137, 144, 145, 146, 156, 166, 166, 186, 188, 241, 271, 330, 361, 385, 402], "q = (0, 0, 1/2)": [47, 60, 66, 67, 70, 94, 101, 102, 102, 107, 113, 114, 134, 137, 156, 156, 160, 162, 166, 166, 200, 248, 276, 283, 289, 372, 431], "q = (1, 0, 0)": [50, 60, 61, 71, 71, 89, 98, 98, 112, 113, 115, 126, 129, 129, 145, 147, 154, 157, 166, 174, 182, 283, 289, 304, 332, 345, 374]}, "dispersion_cm-1": {"(ζ, 0, 0)": {"ζ = 0": [0, 0, 0, 61, 81, 86, 99, 102, 108, 120, 124, 124, 129, 135, 150, 152, 160, 162, 169, 184, 190, 287, 289, 292, 322, 367, 375], "ζ = 1/2*": [32, 39, 53, 66, 76, 81, 98, 106, 106, 115, 119, 121, 129, 136, 149, 154, 155, 160, 170, 174, 187, 284, 289, 295, 329, 356, 375], "ζ = 1": [50, 60, 61, 71, 71, 89, 98, 98, 112, 113, 115, 126, 129, 129, 145, 147, 154, 157, 166, 174, 182, 283, 289, 304, 332, 345, 374]}, "(0, ζ, 0)": {"ζ = 0": [0, 0, 0, 60, 81, 86, 99, 102, 112, 119, 124, 125, 129, 135, 148, 150, 152, 160, 172, 180, 190, 240, 289, 292, 340, 375, 384], "ζ = 1/2*": [45, 71, 75, 80, 85, 91, 92, 104, 105, 111, 119, 131, 133, 141, 147, 152, 153, 157, 173, 187, 188, 242, 271, 330, 362, 383, 402], "ζ = 1": [50, 60, 61, 71, 71, 89, 98, 98, 112, 113, 115, 126, 129, 129, 145, 147, 154, 157, 166, 174, 182, 283, 289, 304, 332, 345, 374]}, "(0, 0, ζ)": {"ζ = 0": [0, 0, 0, 73, 81, 86, 99, 102, 108, 124, 124, 128, 130, 135, 150, 152, 160, 162, 166, 186, 190, 247, 287, 289, 292, 375, 421], "ζ = 1/4*": [31, 34, 46, 76, 78, 86, 92, 105, 107, 116, 118, 125, 131, 137, 151, 152, 159, 164, 165, 178, 196, 247, 285, 285, 289, 372, 428], "ζ = 1/2": [47, 60, 66, 67, 70, 94, 101, 102, 102, 107, 113, 114, 134, 137, 156, 156, 160, 162, 166, 166, 200, 248, 276, 283, 289, 372, 431]}}, "density_of_states": {"bin_width_cm-1": 25, "percent_of_modes": [0, 4, 9, 14, 15, 14, 16, 6, 0, 2, 3, 3, 1, 3, 4, 4, 1, 0]}, "mean_frequency_cm-1": 165, "mean_frequency_by_element_cm-1": {"Sr": 121, "N": 313, "Se": 125}, "debye_temperature_of_the_mean_frequency_K": 316, "widest_gap_cm-1": 32, "branch_groups": [{"branches": 21, "range_cm-1": [0, 200], "kinetic_energy_percent": {"Sr": 70, "Se": 28}}, {"branches": 6, "range_cm-1": [232, 431], "kinetic_energy_percent": {"N": 94}}], "zero_point_energy_meV_per_atom": 30.6, "vibrational_free_energy_meV_per_atom": {"50 K": 30, "100 K": 25, "200 K": 4, "298 K": -28, "600 K": -169, "1000 K": -415}, "vibrational_entropy_J_per_K_mol_atoms": {"50 K": 4.6, "100 K": 13.3, "200 K": 26.7, "298 K": 35.7, "600 K": 52.5, "1000 K": 65.1}, "isochoric_heat_capacity_J_per_K_mol_atoms": {"50 K": 8.6, "100 K": 16.3, "200 K": 21.7, "298 K": 23.3, "600 K": 24.5, "1000 K": 24.8}, "isochoric_specific_heat_at_298_K_J_per_g_K": 0.337, "mean_on_site_force_constant_N_per_m": {"Sr": 90, "N": 85, "Se": 80}, "rms_displacement_along_one_axis_at_298_K_Å": {"Sr": 0.109, "N": 0.106, "Se": 0.105}, "rms_displacement_along_one_axis_at_0_K_Å": {"Sr": 0.044, "N": 0.066, "Se": 0.045}, "rms_displacement_by_axis_at_298_K_Å": {"Sr": {"a": 0.104, "b": 0.103, "c": 0.115}, "N": {"a": 0.113, "b": 0.099, "c": 0.11}, "Se": {"a": 0.099, "b": 0.097, "c": 0.123}}}, "structure": {"cell": {"a": 14.124, "b": 5.053, "c": 8.008, "beta": 124.79}, "sites": [["Sr", "2a", 0, 0, 0], ["Sr", "4i", 0.1185, 0, 0.7313], ["Sr", "4i", 0.3494, 0, 0.6105], ["N", "4i", 0.1138, 0, 0.4171], ["Se", "4i", 0.3782, 0, 0.0389]], "relaxed_in": "r²SCAN+rVV10", "starting_structure": "a calculated one from the Alexandria database"}, "ground_state": {"method": "r²SCAN+rVV10", "program": "dft", "energy_above_hull_meV_per_atom": 67, "magnetic_order": "none"}, "notes_on_the_results": {"notes": ["The zone's boundary is listed only where a wave doubles the cell. The softest mode there has 86% of its kinetic energy on Sr and 12% on Se. Sr moves furthest.", "The remaining notes are on the crystal's structure and ground state.", "At its size, the gap in r²SCAN+rVV10 is typically 20 to 40% too narrow, by our tests, and can be under half the real one."]}, "run_times": {"this_property": ["r²SCAN+rVV10 single point (9 atoms, 128 k-points): 17 s on 4 vCPUs (AMD EPYC).", "r²SCAN+rVV10 single point, 80 runs: from 9 s (9 atoms, 128 k-points) to 41 s (18 atoms, 64 k-points) on 16 vCPUs, summing to 25 min.", "r²SCAN DFPT permittivity and Born charges with their ground state (9 atoms, 96 k-points, further k-points of its own for the field's response): 31 s on 16 vCPUs (AMD EPYC).", "phonopy, phonon spectrum and thermal properties from given force constants (9 atoms): 3 s on 4 vCPUs (AMD EPYC).", "phonopy, phonon density of states from given force constants (9 atoms): 2 s on 4 vCPUs (AMD EPYC).", "phonopy, phonon dispersion from given force constants (9 atoms): 1 s on 4 vCPUs (AMD EPYC).", "Together these used 6.7 vCPU-hours."]}}